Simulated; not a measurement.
{"formula": "SrTiO3", "space_group": "P2_1/m", "property": "electric field gradients and quadrupole couplings", "method": {"name": "r²SCAN", "program": "dft", "known_error": "In our tests on 74 crystals, 83 quadrupole couplings of various elements lay typically 10% from the measured ones, and within 25% four times in five, though small ones can be far off."}, "notes": ["The gradients are for atoms at rest. Vzz is the tensor's principal value of largest size. A coupling is the size of eQVzz/h, for the isotope's tabulated quadrupole moment Q (Stone, IAEA, INDC(NDS)-0833, 2021). A site's number counts its element's sites in the structure's order.", "The remaining notes are on the crystal's structure and ground state.", "In a wide-gap oxide of Ti, V, Nb, Ta, Mo or W, the gap in r²SCAN is typically 0 to 15% below the measured edge of absorption, by our tests."], "caution": "The crystal's structure or ground state is in some doubt; see the notes after the results.", "structure": {"cell": {"a": 5.807, "b": 3.863, "c": 7.85, "beta": 111.88}, "sites": [["Sr", "2e", 0.0531, 0.25, 0.3073], ["Ti", "2e", 0.4811, 0.25, 0.8385], ["O", "2e", 0.1928, 0.25, 0.6422], ["O", "2e", 0.5648, 0.25, 0.1097], ["O", "2e", 0.7456, 0.25, 0.7814]], "relaxed_in": "r²SCAN", "starting_structure": "a calculated one from the Open Quantum Materials Database"}, "values": {"sites": {"Sr": {"Vzz_1e21_V_per_m2": 7.8, "asymmetry": 0.61, "isotope": "87Sr", "quadrupole_coupling_size_MHz": 57.5, "highest_NQR_line_MHz": 9.3}, "Ti": {"Vzz_1e21_V_per_m2": -4.05, "asymmetry": 0.78, "Vzz_axis": "towards a neighbouring O", "isotope": "49Ti", "quadrupole_coupling_size_MHz": 24.2, "highest_NQR_line_MHz": 4.85}, "O1": {"Vzz_1e21_V_per_m2": 0.22, "asymmetry": 0.28, "isotope": "17O", "quadrupole_coupling_size_MHz": 0.135, "highest_NQR_line_MHz": 0.04}, "O2": {"Vzz_1e21_V_per_m2": 1.82, "asymmetry": 0.38, "isotope": "17O", "quadrupole_coupling_size_MHz": 1.13, "highest_NQR_line_MHz": 0.329}, "O3": {"Vzz_1e21_V_per_m2": -1.03, "asymmetry": 0.1, "isotope": "17O", "quadrupole_coupling_size_MHz": 0.639, "highest_NQR_line_MHz": 0.191}}}, "ground_state": {"method": "r²SCAN", "program": "dft", "energy_above_hull_meV_per_atom": 82, "magnetic_order": "none"}, "notes_on_the_results": {"notes": ["The remaining notes are on the crystal's structure and ground state.", "The crystal lies 82 meV per atom above another structure of this formula, one from the Materials Project in space group I4/mcm."]}, "run_times": {"this_property": ["r²SCAN single point with electric field gradients (10 atoms, 240 k-points): 22 s on 4 vCPUs (Intel Xeon)."]}}